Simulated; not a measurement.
{"formula": "BiCrGeO6", "space_group": "P4_2nm", "property": "magnetocrystalline anisotropy and orbital moments", "method": {"name": "r²SCAN with spin–orbit coupling, in the projected form, by second variation, without the spins' canting", "program": "dft", "known_error": "On insulators with first-row d³ or high-spin d⁵ ions in our tests, it missed the measured anisotropy by up to 0.35 meV per magnetic atom. On eight of those in the DFT code, second variation missed by up to 0.13 meV, which was half of that crystal's measured value, and gave the wrong sign for one with a tiny anisotropy. r²SCAN has no unique form for spins that can tilt. On 60 random magnets with small cells, in the DFT code but with older PAW data and coarser k-meshes, the spin–orbit part in its multicollinear form, which we trust less, differed from the projected form's by a median of 21%, and had the other sign for 6."}, "notes": ["These values belong to the calculated collinear order, which may well not be the real one, and another order would have others.", "Spin–orbit coupling is added to the collinear state by second variation. In r²SCAN the spin moments within atomic spheres are Cr ±2.36 μB. This calculation leaves out the U, so its moments and gap differ from the ground state's. Without spin–orbit coupling, and on a rough k-mesh, the gap is about 0.3 eV.", "With so heavy an element, second variation can be a third off a self-consistent result.", "The anisotropy is for 0 K, and includes the dipolar energy. We haven't tested the orbital moments against measurements.", "The remaining notes are on the crystal's structure and ground state.", "In our tests on oxides, the gap in r²SCAN with a U missed measured ones by 0.5 eV on average, and was about as often too wide as too narrow.", "r²SCAN+U can choose the wrong magnetic order, or give one to a crystal that really has none."], "caution": "Some of these results are doubtful; see the notes after them.", "values": {"anisotropy_constant_MJ_per_m3": -0.11, "anisotropy_energy_meV_per_magnetic_atom": -0.068, "easy_plane_at_right_angles_to": "c", "direction_is_clear_of_the_known_error": false, "orbital_moments_μB": {"spins along c": {"Cr": -0.027}, "spins along a": {"Cr": -0.028}}}, "structure": {"cell": {"a": 4.622, "c": 9.208}, "sites": [["Bi", "2a", 0, 0, 0], ["Cr", "2a", 0, 0, 0.3327], ["Ge", "2a", 0, 0, 0.6667], ["O", "4c", 0.1795, 0.1795, 0.5056], ["O", "4c", 0.1956, 0.1956, 0.8194], ["O", "4c", 0.206, 0.206, 0.1741]], "relaxed_in": "r²SCAN+U (U = 1 eV on Cr)", "starting_structure": "a calculated one from the Alexandria database"}, "ground_state": {"method": "r²SCAN+U", "program": "dft", "energy_above_hull_meV_per_atom": 97, "magnetic_order": "antiferromagnetic"}, "notes_on_the_results": {"notes": ["In the calculated order, spins are parallel out to 4.62 Å, and opposed in all of the Cr–Cr pairs at 5.65 Å and in none at 6.54 Å. The real crystal's pattern can be another.", "The spins come out lying in the plane at right angles to c. Along c they cost 0.068 meV per magnetic atom more, so K = −0.112 MJ/m³. In our tests on insulators semilocal functionals have missed by as much as this K, so which direction is easiest is in some doubt.", "In meV per magnetic atom, the energy along a less that along c is made of −0.042 from spin–orbit coupling in second variation and −0.027 from the dipolar fields between the atoms (without a sample's shape). Half the change in each element's spin–orbit energy is Bi −0.010, Cr −0.031, Ge −0.001, O +0.000. That splits what two elements cause together equally between them, and would add up to the first part if second order were exact.", "Orbital moments are means over a site's atoms, projected on orthogonalised (Löwdin) atomic orbitals, in second variation, and positive where parallel to the atom's spin.", "The dipolar part is summed over the spin density of the run without spin–orbit coupling. It leaves out each atom's field on itself, taking an atom to be all the points that lie nearest to it. With touching spheres as the atoms, it would be −0.032 meV per magnetic atom, in place of −0.027.", "In its projected form, r²SCAN sees the spin density only along the direction that is being tested, so a tilt of the spins away from that direction has no exchange field. Symmetry lets the spins cant when they lie along some of these directions. The projected form leaves out the energy of that canting, which can exceed the whole anisotropy, and reverse its sign. Second variation in the multicollinear form, which includes canting but can also give an ion a false anisotropy, above all one of spin ½, would make the whole energy along a less that along c −0.061 meV per magnetic atom, in place of −0.068.", "The finest k-mesh has 512 points, with a smearing of 0.05 eV. The directions are compared by their free energies at that smearing. The PAW data and the cutoff, of 594 eV, are the defaults of the DFT code."]}, "run_times": {"this_property": ["r²SCAN single point (18 atoms, 64 k-points, spin-polarised): 68 s on 4 vCPUs (Intel Xeon).", "NumPy and SciPy, dipolar sum over the spin density: 18 s on 4 vCPUs (Intel Xeon).", "r²SCAN single point with force-theorem magnetic anisotropy, continued from the converged state, 3 runs (18 atoms, 64 k-points, spin-polarised): from 3.1 min to 11 min (512-point k-mesh for the non-self-consistent bands) on 4 vCPUs (Intel Xeon), summing to 22 min.", "Together these used 95 vCPU-minutes."]}}